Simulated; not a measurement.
{"step": "BHF* → BH* + F*", "face": "W(110)", "about": "Part of a network of reactions for the thermal atomic layer deposition of W on itself. The slab was cut from the crystal at rev-vdW-DF2's lattice (a = 3.172 Å), and is 6.7 Å thick, with its lowest 50% of atoms held. In rev-vdW-DF2's tests of this slab with Cl, CO and an adatom, a finer k-mesh than the energies' moved an energy of adsorption by up to 0.04 eV (2.1%), a wider cell (where the site was the same) by 0.010 eV (0.5%), and more held layers by 0.02 eV (0.8%), where the percentages are of those energies' mean size.", "method": "Plane-wave PAW DFT in our DFT code. rev-vdW-DF2 made the structures and vibrations, from starts that learned potentials proposed, and r²SCAN+rVV10, optB88-vdW and RPBE are single points on those structures. optB88-vdW is close kin to rev-vdW-DF2, so their agreement shows little, and RPBE has no dispersion, so it binds large fragments too weakly. A star marks what is adsorbed. Each fragment is alone in its cell on a clean face, where a film that grows is crowded and rough. Energies are electronic, with no zero-point energy unless they say so. The slab is W64, with its lowest 32 atoms held, in a cell of 1.14 nm² by 22.5 Å, with a dipole correction. Its k-mesh is 3×3 for structures and 3×3 for energies, which are extrapolated from a Gaussian smearing of 0.2 eV. Each energy had a search for lower electronic states. rev-vdW-DF2's also tested for a magnet, and the other methods have spin only where it found one. Wavenumbers are with the slab held still, so by the reduced mass the stretch of a bond to one of its atoms is too low, by up to about half where that atom is much the lighter. Reactants and products are each at their lowest found, and apart, from runs that aren't among those timed here. Atoms count as bonded within 1.22 times the sum of their covalent radii plus 0.1 Å, and hollows of different stacking aren't told apart.", "search": "The learned potential PET-MAD began 18 scans and 40 guesses with the bonds half made, and refined the lowest, which it also tried at 24 other places. Another learned potential climbed from 32 copies of the lowest tops. DFT tried 2 of the lowest paths, and a lower one may exist. Moves between sites and conformers are taken to be faster than the step. One calculator jumped between all these structures, which is the likely cause of any warning on its trajectory's energy.", "known_errors": ["Against 15 barriers of small molecules on Ru, Rh, Ir and NiAl, derived from measurements (three are those of functionals that match molecular beams, one of them RPBE), the mean absolute error was 0.41 eV (46% of the mean size) in rev-vdW-DF2, 0.50 (55%) in r²SCAN+rVV10, 0.35 (39%) in optB88-vdW and 0.16 (18%) in RPBE. On average rev-vdW-DF2 put the 7 from the gas 0.56 eV (77%) too low, the 5 splittings on the surface 0.29 eV (31%) too low and the 3 recombinations 0.28 eV (22%) too high. In rev-vdW-DF2, 29 differences between them of over 0.2 eV (0.87 on average) were 58% off, and 86% had the right sign. So rev-vdW-DF2 missed our pass mark (0.2 eV and 25%, with differences under 50% off and 85% right in sign). RPBE met it. Trends between faces are barely tested. No measured case had a halogen, a precursor or a large ligand, or was on Mo or a silicide.", "A random 162 steps were searched again on PET-MAD alone, about three times as hard and from another seed. In rev-vdW-DF2 its top was over 0.1 eV lower (about 14% of a typical barrier) in 24, and that much higher in 11. Only 10 of the lower ones were converged saddles that lead to the products, and those were at most 0.5 eV lower.", "As a test of the program alone, VASP made r²SCAN+rVV10 single points on the same structures for 1099 steps of smaller fragments without spin. Its barriers differed from our DFT code's by a mean 0.004 eV (0.6% of their mean size), and by at most 0.03."], "outcome": "The top is a saddle that was converged on DFT's forces, with a negative curvature along its mode. DFT relaxations from its two sides gave the structures before and after it. Those could stop at 0.05 eV/Å, so either may be a shelf and no true minimum.", "top_above_the_reactants_eV": {"rev-vdW-DF2": 1.07, "r²SCAN+rVV10": 1.11, "optB88-vdW": 1.06, "RPBE": 1.19, "range": "0.13 eV, 12% of their mean size (0.05 eV without RPBE)"}, "reaction_energy_eV": {"rev-vdW-DF2": 0.14, "r²SCAN+rVV10": 0.08, "optB88-vdW": 0.09, "RPBE": 0.26, "range": "0.18 eV, 126% of their mean size (0.06 eV without RPBE)", "signs": "agree"}, "rates": {"about": "By transition-state theory, at kT/h over the highest in free energy of the top and the two sides, with no tunnelling, diffusion or count of equivalent paths. Where two fragments meet, a constant is per site, and is to be multiplied by both coverages. The adsorbate's atoms vibrate harmonically on a rigid slab, with imaginary modes and those under 50 cm⁻¹ raised to that, which understates the entropy of what is loosely bound.", "°C": [200, 300, 400], "forward": {"rev-vdW-DF2_zero_point_change_to_the_top_eV": -0.03, "rev-vdW-DF2_prefactor_over_the_top_at_300_°C_per_s": "1.2e+12", "log10_rate_constant_per_s": {"rev-vdW-DF2": [1.0, 2.9, 4.3], "r²SCAN+rVV10": [0.6, 2.6, 4.0], "optB88-vdW": [1.1, 3.0, 4.4], "RPBE": [-0.3, 1.8, 3.4], "range": [1.4, 1.2, 1.0], "range_without_RPBE": [0.5, 0.4, 0.4]}}, "backward": {"rev-vdW-DF2_zero_point_change_to_the_top_eV": 0.01, "rev-vdW-DF2_prefactor_over_the_top_at_300_°C_per_s": "1.8e+12", "log10_rate_constant_per_s": {"rev-vdW-DF2": [2.2, 3.9, 5.1], "r²SCAN+rVV10": [1.2, 3.1, 4.5], "optB88-vdW": [1.8, 3.6, 4.9], "RPBE": [2.2, 4.0, 5.2], "range": [1.0, 0.9, 0.7], "range_without_RPBE": [1.0, 0.8, 0.6]}}}, "in_rev-vdW-DF2": {"apart": {"BHF*": "B to 4 W; H to 1 W", "BH*": "B to 4 W", "F*": "F to 2 W"}, "along_the_path": {"before": {"eV_against_the_top_on_the_structures_mesh": -1.08, "parting_B1–F3_Å": 1.35, "bonded": "B to 3 W; H to 1 W"}, "top": {"eV_against_the_top_on_the_structures_mesh": 0.0, "parting_B1–F3_Å": 1.92, "bonded": "B to 3 W; H to 1 W; F to 1 W"}, "after": {"eV_against_the_top_on_the_structures_mesh": -0.62, "parting_B1–F3_Å": 3.04, "bonded": "B to 4 W; H to 1 W; F to 1 W"}}, "at_the_top": {"bonds_to_the_slab_Å": {"B1–W(s)": [2.15, 2.19, 2.41], "H2–W(s)": [2.02], "F3–W(s)": [2.05]}, "own_bonds_Å": {"B1–H2": 1.27}, "bader_charge_e": -1.07, "bader_charges_e": {"B1": 0.13, "H2": -0.52, "F3": -0.68}, "work_function_eV": {"clean": 5.02, "with_it": 5.18}, "d_band_centre_of_the_bonded_atoms_when_clean_eV": 0.0, "largest_move_of_a_slab_atom_Å": 0.15, "wavenumbers_cm-1": "355i 154 212 431 453 533 620 953 2065", "structure_Å": "B1 0.00 0.00 1.42; H2 -0.42 -1.08 1.95; F3 -1.43 1.03 2.17; W(s) -0.74 -1.49 0.00; W(s) -1.67 1.17 0.14; W(s) 1.15 1.17 0.03"}}, "run_times": ["a search for a fragment's poses with the learned potential PET-MAD (67 atoms): 82 s on 16 vCPUs (AMD EPYC).", "a search for a step's saddles with the learned potential PET-MAD (67 atoms): 655 s on 16 vCPUs (Intel Xeon).", "rev-vdW-DF2 search for a saddle and its ends in our DFT code, with the learned potential PET-MAD choosing the steps (67 atoms): 832 s on 16 vCPUs (AMD EPYC).", "rev-vdW-DF2 relaxation of a slab in our DFT code (64 atoms): 78 s on 16 vCPUs (Intel Xeon).", "rev-vdW-DF2 single point on a slab in our DFT code, with a search for lower electronic states, 3 runs (64 to 67 atoms): 35 to 337 s each on 16 vCPUs (AMD EPYC).", "r²SCAN+rVV10 single point on a slab in our DFT code, with a search for lower electronic states, 2 runs (64 to 67 atoms): 196 to 320 s each on 16 vCPUs (AMD EPYC, Intel Xeon).", "optB88-vdW single point on a slab in our DFT code, with a search for lower electronic states, 2 runs (64 to 67 atoms): 75 to 124 s each on 16 vCPUs (AMD EPYC, Intel Xeon).", "RPBE single point on a slab in our DFT code, with a search for lower electronic states, 2 runs (64 to 67 atoms): 36 to 43 s each on 16 vCPUs (AMD EPYC).", "searches for saddles and their ends with a learned potential, and not DFT (67 atoms): 22 s on one shared H100.", "rev-vdW-DF2 force constants of an adsorbate by finite differences in our DFT code (67 atoms): 705 s on 16 vCPUs (Intel Xeon)."]}